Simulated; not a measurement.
{"formula": "BP", "crystal": "BP", "space_group": "F-43m", "property": "how much a point defect lowers the lattice thermal conductivity", "of": {"defect": "a vacancy on P's site", "site": "4c (0.25, 0.25, 0.25)", "charge": 1, "unpaired_electrons": 0, "masses_amu": {"P": 31.0}, "1e20_per_cm3_as_percent_of_the_atoms": 0.12}, "series": ["Defects on P's site in BP, at a charge of +1, as scatterers of heat", "A vacancy on P's site in BP, at each charge, as a scatterer of heat", "A vacancy on P's site in different crystals, at a charge of +1, as a scatterer of heat"], "method": {"programs": "VASP 6.6.1 for the forces, phono3py 4.13 for three-phonon scattering and the Boltzmann equation, FourPhonon 1.3 for four-phonon scattering, and our own scripts for the sum over the three lowest branches, isotope scattering (by Tamura's formula), relaxations, force constants and T-matrix", "steps": ["The defect was relaxed in r²SCAN from only 3 starting structures, which ended within 0.01 eV of each other, and the lowest was kept, so a lower structure may have been missed. Its charge and spin were chosen to give a closed shell, and we haven't checked that this charge is the stable one at any Fermi level.", "It was relaxed in r²SCAN in supercells of 64 and 216 sites, and from r²SCAN's structure in HSE06 and in PBEsol in 64, each at that method's own lattice constants, in a uniform background charge. Since one k-point can distort a defect in the small supercell, r²SCAN relaxed it there with 4 symmetric ones, and the force that one alone then leaves was taken out of the other two methods' relaxations. Its distances and stretching constants are given for the large supercell in r²SCAN, and for the small one in the other two.", "In each of those, force constants were calculated for the first neighbours of the vacant site, and for any far-moved or spin-bearing atoms and their neighbours, by moves of ±0.02 Å, with symmetry used for equivalent atoms. In r²SCAN's small supercell that was done for the nearest 16 atoms, out to about the second neighbours, and every method takes the outer ones' part from there. HSE06 and PBEsol take the change from the small supercell to the large one from r²SCAN. Further out, to about 9 Å, the change in the force constants comes from the defect's strain and the pure crystal's third-order constants.", "Each phonon's rate of scattering is the T-matrix's, which holds to all orders for one defect in an endless crystal (after Mingo and others, 2010). It's averaged over the defect's orientations, multiplied by the concentration, and added to the phonon's other rates. A rate that is given for a frequency is a weighted mean over the phonons within about 12% of it, each scaled to it as the fourth power (or within about 20% and as the square, for the pure crystal's). So near a sharp resonance it can be far from the rate at that very frequency. Mass and bonds interfere, so their separate parts don't add up to the whole. A resonance here is a frequency at which one scattering channel's phase shift rises through an odd multiple of π/2, where that channel scatters as strongly as it can. It may be sharp or very broad, and is counted only if the shift goes on by at least 0.1π before it falls back. The shifts are found with the crystal's spectrum smoothed over about 0.2% of its highest frequency, so a resonance that needs a sharper feature of that spectrum, such as a flat band's edge, isn't counted. In 200 tests on coarser grids of frequencies and wavevectors, 96% gave the same result within 3%. In the others the lowest resonance moved by up to 60%, or was found on only one grid.", "The pure crystal was relaxed in each method, at 0 K and with no thermal expansion. HSE06's was relaxed in r²SCAN with the hybrid's change in the forces and stress added, as found in a supercell of 64 atoms.", "Its harmonic force constants come from moving each atom by ±0.02 Å, in r²SCAN in a supercell of 216 atoms. HSE06's and PBEsol's are those, plus the method's own difference from r²SCAN in 64 atoms. Each supercell has one k-point, away from Γ, and a cutoff of 420 eV. The dipoles' long-range part has VASP's Born charges in PBEsol, and the electronic permittivity in r²SCAN from our DFT code.", "Its third- and fourth-order constants were fitted to the forces in small, randomly shaken supercells, in r²SCAN and in PBEsol. HSE06 has no fit of its own. It takes r²SCAN's, with the third order multiplied by 1.04, the ratio of the two methods' cubic forces in one shaken supercell.", "The conductivity is the lattice's alone, with three-phonon, four-phonon and natural isotope scattering, and is a mean over directions unless one is named. Relaxation times were summed over a mesh of 29,791 wavevectors, except in the three lowest branches, which our own script summed over 6,000 distinct ones that crowd towards Γ. There the three- and four-phonon rates are interpolated, with the three-phonon ones near Γ calculated on meshes two and four times as fine. For longer waves than were calculated, both are taken to fall as the square of the frequency. What the full solution of the Boltzmann equation adds to the relaxation times' result was taken from a mesh of 9,261 wavevectors, and the tunnelling between branches was added."], "known_error": "This method missed our pass mark against measurements at 300 K. For 11 impurities that give few free carriers, r²SCAN's added thermal resistivity is typically off by a factor of 1.6, either way, where the mark was 1.5. The worst three are off by 2.5 to 3, and the conductivity itself typically by 22%. Of 21 pairs of their samples that differ clearly, 15 are in the right order. A twelfth impurity gave no result. It's much worse for dopants that give free carriers. For five in Si, 3C-SiC and GaN, the measured added resistivity is typically four times r²SCAN's, and can be far more, probably because the carriers' own scattering is left out. So these values aren't those of a crystal with that many free carriers. The change in the force constants is cut off beyond the nearest atoms, in every method alike. Against r²SCAN's own forces for a frozen sound wave, on ten dopants, that put the bonds' part of the scattering off by about 10% in the middle of the acoustic band, and by a typical factor of 1.5 (2.7 at worst) at the lowest frequencies tested, either way. Against published calculations of 12 defects, r²SCAN's added resistivity is within 40% for nine. For three shallow dopants it's about two to four times smaller than theirs, which we haven't explained."}, "results": {"r²SCAN": {"mean_conductivity_at_300_K_without_free_carriers_W_per_m_K": {"pure": 452, "1e17 per cm³": 449, "1e18 per cm³": 431, "1e19 per cm³": 324, "1e20 per cm³": 140, "1e21 per cm³": 46.8}, "defects_per_cm3_that_lower_it_by": {"a tenth": 2.4e+18, "half": 3.2e+19}, "with_1e20_defects_per_cm3": {"fall_at_300_K_percent": 69, "added_thermal_resistivity_at_300_K_m_K_per_kW": 5.0, "other_conductivities_W_per_m_K": {"at 200 K": {"pure": 903, "with_defects": 221}, "at 400 K": {"pure": 297, "with_defects": 109}, "at 600 K": {"pure": 177, "with_defects": 80.5}, "with boundaries that limit free paths to 20 nm, at 300 K": {"pure": 34.1, "with_defects": 23.5}, "with boundaries that limit free paths to 100 nm, at 300 K": {"pure": 105, "with_defects": 46.7}, "with boundaries that limit free paths to 1000 nm, at 300 K": {"pure": 272, "with_defects": 79.4}}, "below_which_half_of_the_heat_is_carried_by_relaxation_times_at_300_K": {"frequency_THz": {"pure": 5.7}, "free_path_nm": {"pure": 540}}, "mean_scattering_rates_of_phonons_at_300_K_per_ns": {"1.5 THz": {"by_the_defects": 0.27, "in_the_pure_crystal": 2.3}, "2 THz": {"by_the_defects": 0.89, "in_the_pure_crystal": 4.8}, "3 THz": {"by_the_defects": 5.0, "in_the_pure_crystal": 7.2}, "4 THz": {"by_the_defects": 18, "in_the_pure_crystal": 6.8}, "6 THz": {"by_the_defects": 140, "in_the_pure_crystal": 15}, "8 THz": {"by_the_defects": 180, "in_the_pure_crystal": 36}}}, "lowest_resonance": "none up to 12 THz, below which over 90% of the pure crystal's heat is carried", "the_neighbours_of_the_empty_site": [{"to": "4 B", "distance_Å": 2.12}], "P's_neighbours_in_the_pure_crystal": [{"to": "4 B", "distance_Å": 1.96, "stretching_constant_eV_per_Å2": 9.3}]}, "HSE06": {"mean_conductivity_at_300_K_without_free_carriers_W_per_m_K": {"pure": 513, "1e17 per cm³": 510, "1e18 per cm³": 483, "1e19 per cm³": 346, "1e20 per cm³": 146, "1e21 per cm³": 49.4}, "defects_per_cm3_that_lower_it_by": {"a tenth": 1.9e+18, "half": 2.6e+19}, "with_1e20_defects_per_cm3": {"fall_at_300_K_percent": 72, "added_thermal_resistivity_at_300_K_m_K_per_kW": 4.9, "other_conductivities_W_per_m_K": {"at 200 K": {"pure": 1010, "with_defects": 231}, "at 400 K": {"pure": 339, "with_defects": 113}, "at 600 K": {"pure": 202, "with_defects": 83.7}, "with boundaries that limit free paths to 20 nm, at 300 K": {"pure": 35.3, "with_defects": 24.2}, "with boundaries that limit free paths to 100 nm, at 300 K": {"pure": 112, "with_defects": 47.7}, "with boundaries that limit free paths to 1000 nm, at 300 K": {"pure": 305, "with_defects": 80.3}}, "below_which_half_of_the_heat_is_carried_by_relaxation_times_at_300_K": {"frequency_THz": {"pure": 5.9}, "free_path_nm": {"pure": 550}}, "mean_scattering_rates_of_phonons_at_300_K_per_ns": {"1.5 THz": {"by_the_defects": 0.29, "in_the_pure_crystal": 2.2}, "2 THz": {"by_the_defects": 0.95, "in_the_pure_crystal": 4.2}, "3 THz": {"by_the_defects": 5.4, "in_the_pure_crystal": 6.2}, "4 THz": {"by_the_defects": 20, "in_the_pure_crystal": 6.6}, "6 THz": {"by_the_defects": 170, "in_the_pure_crystal": 12}, "8 THz": {"by_the_defects": 180, "in_the_pure_crystal": 32}}}, "lowest_resonance": "none up to 12 THz, below which over 90% of the pure crystal's heat is carried", "the_neighbours_of_the_empty_site": [{"to": "4 B", "distance_Å": 2.1}], "P's_neighbours_in_the_pure_crystal": [{"to": "4 B", "distance_Å": 1.96, "stretching_constant_eV_per_Å2": 10.1}]}, "PBEsol": {"mean_conductivity_at_300_K_without_free_carriers_W_per_m_K": {"pure": 475, "1e17 per cm³": 472, "1e18 per cm³": 448, "1e19 per cm³": 323, "1e20 per cm³": 137, "1e21 per cm³": 46.7}, "defects_per_cm3_that_lower_it_by": {"a tenth": 1.9e+18, "half": 2.7e+19}, "with_1e20_defects_per_cm3": {"fall_at_300_K_percent": 71, "added_thermal_resistivity_at_300_K_m_K_per_kW": 5.2, "other_conductivities_W_per_m_K": {"at 200 K": {"pure": 938, "with_defects": 219}, "at 400 K": {"pure": 314, "with_defects": 106}, "at 600 K": {"pure": 187, "with_defects": 78.1}, "with boundaries that limit free paths to 20 nm, at 300 K": {"pure": 33.5, "with_defects": 23.0}, "with boundaries that limit free paths to 100 nm, at 300 K": {"pure": 104, "with_defects": 45.2}, "with boundaries that limit free paths to 1000 nm, at 300 K": {"pure": 280, "with_defects": 76.2}}, "below_which_half_of_the_heat_is_carried_by_relaxation_times_at_300_K": {"frequency_THz": {"pure": 5.5}, "free_path_nm": {"pure": 600}}, "mean_scattering_rates_of_phonons_at_300_K_per_ns": {"1.5 THz": {"by_the_defects": 0.33, "in_the_pure_crystal": 2.5}, "2 THz": {"by_the_defects": 1.1, "in_the_pure_crystal": 4.5}, "3 THz": {"by_the_defects": 6.1, "in_the_pure_crystal": 5.9}, "4 THz": {"by_the_defects": 23, "in_the_pure_crystal": 6.4}, "6 THz": {"by_the_defects": 170, "in_the_pure_crystal": 13}, "8 THz": {"by_the_defects": 170, "in_the_pure_crystal": 41}}}, "lowest_resonance": "none up to 12 THz, below which over 90% of the pure crystal's heat is carried", "the_neighbours_of_the_empty_site": [{"to": "4 B", "distance_Å": 2.1}], "P's_neighbours_in_the_pure_crystal": [{"to": "4 B", "distance_Å": 1.96, "stretching_constant_eV_per_Å2": 9.5}]}}, "agreement": "At 300 K, 1e20 of these defects per cm³ lower the mean conductivity by 69% in r²SCAN, 72% in HSE06 and 71% in PBEsol. So the methods agree closely on the added resistivity, whose largest value is 1.06 times the smallest. None of them has a resonance in the range that was searched.", "structure": {"host": {"cell_in_Å": {"r²SCAN": {"a": 4.532}, "HSE06": {"a": 4.516}, "PBEsol": {"a": 4.521}}, "sites_in_r²SCAN": [["B", "4a", 0.0, 0.0, 0.0], ["P", "4c", 0.25, 0.25, 0.25]], "starting_structure": "a measured one from the Crystallography Open Database"}, "nearby_atoms_in_r²SCAN_in_Å_from_the_empty_site_with_x_along_a_and_y_in_the_plane_of_a_and_b": [["B", -1.22, -1.22, -1.23], ["B", 1.23, -1.22, 1.22], ["B", -1.22, 1.23, 1.22], ["B", 1.23, 1.23, -1.23], ["P", 2.26, 2.26, 0.02], ["P", -2.26, -2.26, 0.02], ["P", -2.26, 0.02, -2.26], ["P", -0.02, 2.26, -2.26], ["P", 2.26, 0.02, 2.26], ["P", -0.02, -2.26, 2.26], ["P", 2.26, -2.26, -0.02], ["P", 0.02, -2.26, -2.26], ["P", 2.26, -0.02, -2.26], ["P", -2.26, 2.26, -0.02], ["P", -2.26, -0.02, 2.26], ["P", 0.02, 2.26, 2.26]]}, "notes": {"on all the methods": ["These values are for this defect alone, spread at random, with no clusters or precipitates. The higher concentrations may be far more than the crystal can dissolve.", "A charged defect comes with free carriers or with other defects that balance its charge, and their own scattering is left out, as is any heat that carriers conduct. For a shallow dopant, the free carriers can scatter more than the dopant does.", "Spin–orbit coupling is left out.", "In r²SCAN, the added resistivity at 1e20 per cm³ changes by 0.3% without the finest mesh of wavevectors, by relaxation times, and by 12% if the second neighbours' own force constants come from the strain alone.", "In the small supercell, one k-point leaves a force of up to 0.13 eV/Å in r²SCAN on the structure that was relaxed with several. So the defect feels its periodic images strongly there, and the other methods' differences from r²SCAN are less sure.", "The pure crystal's own force constants and scattering rates were calculated once beforehand, in 77 core-hours, which the runs below leave out.", "VASP prints its BRMIX warning once in a charged cell's first, rough run, since that starts from neutral atoms' density. That one is harmless."], "on PBEsol": ["Left free, it lost some of the symmetry of r²SCAN's structure in the small supercell, but gained only 1 meV by that. The single k-point lacks that symmetry too and is the likely cause, so it was relaxed again with the symmetry held, and that is the structure used."]}, "run_times": ["r²SCAN relaxation in VASP, 3 runs (63 atoms): 207 to 377 s each on 32 vCPUs (AMD EPYC, Intel Xeon).", "r²SCAN relaxation in VASP, 2 runs (63 to 215 atoms): 36 to 460 s each on 16 vCPUs (AMD EPYC, Intel Xeon).", "r²SCAN force constants in VASP, 2 runs (63 to 215 atoms): 157 to 660 s each on 16 vCPUs (AMD EPYC, Intel Xeon).", "the change in the force constants, and the supercell's stability, 4 runs: 2 to 3 s each on 4 vCPUs (AMD EPYC).", "the change in the force constants, matched between the supercells, 3 runs: 1 to 2 s each on 4 vCPUs (Intel Xeon).", "the T-matrix, and the Boltzmann equation in phono3py, 3 runs: 247 to 305 s each on 16 vCPUs (AMD EPYC, Intel Xeon).", "the scattering's phase shifts, for any resonances, 3 runs: 65 to 86 s each on 16 vCPUs (AMD EPYC, Intel Xeon).", "HSE06 relaxation in VASP (63 atoms): 156 s on 16 vCPUs (AMD EPYC).", "HSE06 force constants in VASP (63 atoms): 369 s on 16 vCPUs (AMD EPYC).", "PBEsol relaxation in VASP, 2 runs (63 atoms): 44 to 45 s each on 16 vCPUs (AMD EPYC, Intel Xeon).", "PBEsol force constants in VASP (63 atoms): 228 s on 16 vCPUs (AMD EPYC)."]}